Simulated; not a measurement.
{"formula": "K2AgAuF6", "space_group": "I4/mmm", "property": "relaxed structure and formation energy", "method": {"name": "r²SCAN", "program": "dft", "known_error": "On oxides and halides in our tests, it missed measured formation enthalpies by 0.07 eV per atom and volumes by 1% on average. Its competing phases and elements may have used any of our builds. Put on one zero, their energies agreed within 0.13 meV per atom in nine of ten, but about one magnetic run in fifty ended in another state."}, "notes": ["A learned potential took the relaxation's first steps, and DFT finished it. No distortion of lower symmetry was looked for, except any that an order of spins or orbitals brings, so the crystal may be unstable against one.", "The values with spin–orbit coupling rest on a further run, with no atom moved. All the others leave it out.", "The hull is built from a list of measured and predicted phases of these elements, in the same method. Most of those were relaxed by a learned potential and then loosely by DFT, which in a few left the potential's cell as it was.", "In our tests the cohesive energies of 22 transition metals missed by 0.4 eV per atom on average, and a compound carries its elements' errors in proportion.", "A label such as F1 counts that element's sites, in the structure's order.", "The formation energy is relative to bcc K, fcc Ag, fcc Au and F₂ molecules.", "r²SCAN puts Cu's and Ag's filled d levels too high, so such a compound's gap is typically 1 to 2 eV too narrow, and can close."], "caution": "Some of these results are doubtful; see the notes after them.", "structure": {"cell": {"a": 6.076, "c": 9.486}, "sites": [["K", "4d", 0, 0.5, 0.25], ["Ag", "2a", 0, 0, 0], ["Au", "2b", 0, 0, 0.5], ["F", "4e", 0, 0, 0.2252], ["F", "8h", 0.2681, 0.2681, 0]], "relaxed_in": "r²SCAN", "before_relaxation": {"source": "a calculated one from the Open Quantum Materials Database", "space_group": "I4/mmm", "cell": {"a": 6.035, "c": 9.005}, "sites": [["K", "4d", 0, 0.5, 0.25], ["Ag", "2a", 0, 0, 0], ["Au", "2b", 0, 0, 0.5], ["F", "4e", 0, 0, 0.2354], ["F", "8h", 0.2577, 0.2577, 0]]}}, "values": {"formation_energy_eV_per_atom": -1.939, "energy_above_hull_meV_per_atom": 67, "cohesive_energy_eV_per_atom": 3.27, "band_gap_eV": 0.29, "gap_is_direct": false, "least_direct_gap_eV": 0.44, "density_g_per_cm3": 4.71, "volume_Å3_per_atom": 17.51, "magnetic_order": "none", "formation_energy_with_spin_orbit_eV_per_atom": -1.946, "band_gap_with_spin_orbit_eV": 0.32, "least_direct_gap_with_spin_orbit_eV": 0.46, "dimensions_of_bonding": 3, "is_polar": false, "nearest_neighbours_Å": {"Au–F": 1.99, "Ag–F": 2.14, "K–F": 3.05}, "neighbours": {"K": "12 F (4 at 3.05 and 8 at 3.20 Å) [KF₁₂ cuboctahedron]", "Ag": "6 F (2 at 2.14 and 4 at 2.30 Å) [AgF₆ octahedron]", "Au": "6 F (4 at 1.99 and 2 at 2.61 Å) [AuF₄ square]", "F1": "1 Ag at 2.14 Å, 1 Au at 2.61 Å (Ag–F–Au 180°) and 4 K at 3.05 Å", "F2": "1 Au at 1.99 Å, 1 Ag at 2.30 Å (Au–F–Ag 180°) and 4 K at 3.20 Å"}, "shortest_distances_of_other_pairs_Å": {"K–Ag": 3.85, "K–Au": 3.85}, "lowest_mixture_of_other_formulas": [{"formula": "KAuF4", "space_group": "I4/mcm", "share_of_atoms": 0.4, "formation_energy_eV_per_atom": -1.965, "structure_is_from": "the Materials Project"}, {"formula": "KAgF3", "space_group": "Pnma", "share_of_atoms": 0.333, "formation_energy_eV_per_atom": -2.045, "structure_is_from": "the Materials Project"}, {"formula": "K2AgF4", "space_group": "P2_1/c", "share_of_atoms": 0.233, "formation_energy_eV_per_atom": -2.307, "structure_is_from": "the Materials Project"}, {"formula": "Au", "share_of_atoms": 0.033}], "energy_above_that_mixture_meV_per_atom": 67}, "notes_on_the_results": {"notes": ["With a gap as narrow as this crystal's, r²SCAN can put the wrong valley lowest, as it does in Ge.", "Through its 6 F, Ag shares corners with 6 Au. Through its 6 F, Au shares corners with 6 Ag. That count leaves out K.", "Another structure of this formula, one from the Materials Project in space group I4/mmm too but with its atoms arranged differently, lies 24 meV per atom above the crystal.", "No moments survive from a start with parallel spins.", "The band gap is indirect, from a point near k = (0.22, 0, 0) to the zone-boundary point k = (0.5, 0, 0.5). The least direct gap lies at a point near k = (0.44, 0, 0). Here k is in the reciprocal axes of the conventional cell."]}, "run_times": {"relaxation_and_ground_state": ["The learned potential PET-MAD, first guess at the structure, which DFT may not use (10 atoms): 11 s on 4 vCPUs (AMD EPYC).", "r²SCAN single point, 4 runs (10 atoms): from 7 s (75 k-points) to 19 s (6×6×6 k-mesh) on 4 vCPUs (Intel Xeon), summing to 54 s.", "r²SCAN relaxation (10 atoms, 5×5×5 k-mesh, 5 steps): 18 s on 4 vCPUs (Intel Xeon).", "r²SCAN single point with band energies, 3 runs (10 atoms, 5×5×5 k-mesh): from 12 s (bands at 24 k-points) to 21 s (bands at 95 k-points) on 4 vCPUs (Intel Xeon), summing to 45 s.", "r²SCAN+SOC single point with band energies (10 atoms, 75 k-points, bands at 10 k-points): 4 s on 16 vCPUs (AMD EPYC).", "Together these used 9.6 vCPU-minutes."]}}